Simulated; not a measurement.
{"formula": "BaNb2O6", "space_group": "Pmma", "property": "surface energy and band edges", "of": {"face": "(1 0 0)", "termination": "half a plane of BaO, with O at 1.49 Å beneath it as cut"}, "method": {"name": "r²SCAN on a slab, with HSE06 for the band edges that are marked so", "program": "dft", "known_error": "In our tests on ten faces, ionisation energies were on average 0.4 eV off in HSE06 and 0.8 in r²SCAN, and up to 1.1 and 1.7 too low (MgO), and seven faces' affinities 0.3 and 0.4 eV off on average, and up to 0.9 and 1.2; the surface energy is untested."}, "notes": ["The cut leaves half of one plane on each side, and a face that ends in a whole plane can have very different values.", "The cut breaks 16.5 Ba–O (2.80 to 3.34 Å) and 4.1 Nb–O (1.98 Å) bonds per nm², for the two new faces together.", "The slab is bare and stoichiometric. A learned potential (PET-OMat) chose its cut and starting positions, from which r²SCAN relaxed it, with its middle held. A reconstruction may have been missed.", "The remaining notes are on the crystal's structure and ground state.", "A real form can lie above another if it is made at high pressure or temperature. DFT can also misrank two forms, as r²SCAN puts rutile above anatase, and hcp Co above bcc.", "The gap in r²SCAN is typically 20 to 30% too narrow, by our tests."], "caution": "Some of these results are doubtful; see the notes after them.", "structure": {"cell": {"a": 10.503, "b": 3.924, "c": 6.163}, "sites": [["Ba", "2e", 0.25, 0, 0.1831], ["Nb", "4j", 0.0774, 0.5, 0.7147], ["O", "2b", 0, 0.5, 0], ["O", "2f", 0.25, 0.5, 0.8437], ["O", "4i", 0.0845, 0, 0.7205], ["O", "4j", 0.1077, 0.5, 0.3969]], "relaxed_in": "r²SCAN", "starting_structure": "a calculated one from the Materials Project", "slab": {"atoms": 72, "thickness_A": 21.0, "surface_cell": {"a": 6.16, "b": 7.85, "gamma": 90.0}}}, "values": {"surface_energy_J_per_m2": 0.68, "ionisation_energy_eV": 5.72, "electron_affinity_eV": 3.37, "ionisation_energy_hse06_eV": 6.47, "electron_affinity_hse06_eV": 3.2, "gap_at_face_eV": 2.34, "tensile_surface_stress_averaged_over_directions_N_per_m": 0.7, "outer_atoms_move_out_from_slab_middle_A": {"Ba": -0.54, "O": 0.24}}, "ground_state": {"method": "r²SCAN", "program": "dft", "energy_above_hull_meV_per_atom": 36, "magnetic_order": "none"}, "notes_on_the_results": {"notes": ["The surface energy isn't converged with thickness: a thinner slab gives 0.82 J/m².", "Relaxed in a learned potential, the crystal itself gains a little by distorting, which may have lowered this surface energy by up to 0.07 J/m².", "The surface stress isn't converged with thickness: a thinner slab gives -0.4 N/m.", "The remaining notes are on the crystal's structure and ground state.", "The crystal lies 36 meV per atom above another structure of this formula, a measured one (COD 1534920) in space group P2_1/c."]}, "run_times": {"this_property": ["The learned potential PET-OMat, first guess at the structure, which DFT may not use (18 atoms): 7 s on 4 vCPUs (Intel Xeon).", "The learned potential PET-OMat, screening and relaxations of candidate slabs, 4 runs (at most 128 atoms): from 3.0 min (1 face) to 16 min (12 faces) on 16 vCPUs (AMD EPYC), summing to 31 min.", "r²SCAN relaxation in a fixed cell, 8 runs (cell with vacuum): from 23 s (36 atoms, 10 k-points, 9 steps) to 95 s (72 atoms, 9 k-points, 13 steps) on 16 vCPUs (AMD EPYC), summing to 7.1 min.", "r²SCAN single point, 16 runs: from 17 s (36 atoms, 12 k-points, cell with vacuum) to 5.2 min (90 atoms, 56 k-points, cell with vacuum) on 16 vCPUs (AMD EPYC), summing to 19 min.", "r²SCAN single point, 9 runs: from 8 s (18 atoms, 56 k-points) to 30 s (36 atoms, 8 k-points, cell with vacuum) on 4 vCPUs (AMD EPYC), summing to 2.9 min.", "r²SCAN single point with band energies, 4 runs (cell with vacuum): from 34 s (54 atoms, 12 k-points, bands at 21 k-points) to 2.5 min (72 atoms, 12 k-points, bands at 20 k-points) on 16 vCPUs, summing to 5.3 min.", "r²SCAN single point with band energies, 2 runs (18 atoms, bands at 1 k-point): 5 s (30 k-points) and 8 s (48 k-points) on 4 vCPUs (AMD EPYC).", "HSE06 single point with band energies (18 atoms, 48 k-points, bands at 1 k-point): 17 s on 16 vCPUs (AMD EPYC).", "HSE06 single point, 4 runs (cell with vacuum): from 5.5 min (36 atoms, 4 k-points) to 74 min (72 atoms, 4 k-points) on 16 vCPUs (AMD EPYC), summing to 94 min.", "Together these used 42 vCPU-hours.", "These runs were for 7 cuts of its faces together."]}}